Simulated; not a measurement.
{"formula": "Sc3NiB7", "space_group": "Cmcm", "property": "optical response and colour of a metal", "method": {"name": "r²SCAN", "program": "dft", "known_error": "In our tests on 21 metals, its reflectance near 633 nm missed the measured one by 4 percentage points in the median, but by 19 to 28 in copper, TiN and AuAl₂, and in an earlier test by 38 in VN."}, "notes": ["The spectrum is that of independent particles, without local fields or spin–orbit coupling. The free electrons' damping isn't calculated, but taken as 0.1 eV. The transitions between bands are smeared by 0.1 eV, and their lifetimes, which would smooth peaks and dips, are left out.", "A reflectance is a flat surface's at normal incidence, and the colour is that of its mirror reflection in daylight. They and ε are means over polarisations. The film is free-standing and has that mean ε, and the sunlight is AM1.5G. The sphere is far smaller than the wavelength, and a value for a range is a mean over photon energy.", "The lowest plasmon is taken as the first energy at which ε₁ rises through zero with an ε₂ under 2, or under 5 if that zero is sharp. The strongest peak of energy loss can lie far higher. Over 8 eV ε₁ often grazes zero, so the plasmon can be many eV wide, and another zero could have counted. Its energy hasn't been tested against measurement."], "structure": {"cell": {"a": 3.226, "b": 14.851, "c": 8.986}, "sites": [["Sc", "4c", 0, 0.2473, 0.25], ["Sc", "8f", 0, 0.1065, 0.557], ["Ni", "4c", 0, 0.0531, 0.25], ["B", "4c", 0, 0.4475, 0.25], ["B", "8f", 0, 0.2721, 0.5327], ["B", "8f", 0, 0.3682, 0.651], ["B", "8f", 0, 0.4827, 0.5937]], "relaxed_in": "r²SCAN", "starting_structure": "a calculated one from the Alexandria database"}, "values": {"unscreened_plasma_energy_of_free_electrons_eV": 2.92, "least_unscreened_plasma_energy_over_polarisations_eV": 1.93, "polarisation_of_plasmon_and_onset": "along a", "lowest_plasmon_eV": 20.1, "interband_onset_eV": null, "reflectance_percent": {"450 nm": 40, "550 nm": 41, "633 nm": 41, "650 nm": 41}, "permittivity_at_633_nm": {"ε1": 4.3, "ε2": 13}, "interband_ε2": {"0.5 eV": 69, "0.75 eV": 51, "1 eV": 24, "1.25 eV": 16, "1.5 eV": 13, "2 eV": 12, "3 eV": 12, "5 eV": 8.4}, "colour_CIELAB": {"L*": 70, "a*": -1, "b*": 1, "C*": 2}, "sunlight_absorbed_by_an_opaque_piece_percent": 50, "daylight_through_a_10_nm_film_percent": 34, "width_of_hyperbolic_range_eV": 0.0, "absorption_of_a_small_sphere_in_water_um2_per_um3": {"400 to 700 nm": 15, "700 to 1350 nm": 8.5}, "mean_interband_ε2_from_800_to_2500_nm": 33}, "ground_state": {"method": "r²SCAN", "program": "dft", "energy_above_hull_meV_per_atom": 62, "magnetic_order": "none"}, "notes_on_the_results": {"notes": ["The free electrons' plasma energy is 2.92 eV (4.2 along a, 2.1 along b and 1.9 along c). The plasmon is given for light polarised along a, where the crystal conducts best. That polarisation's ε₁ first rises through zero at 1.76 eV, but with an ε₂ of 9.2 that is too damped to count as a plasmon. The lowest zero that is sharp, or has little loss, is the plasmon at 20.10 eV.", "For light polarised along a, the ε₂ of the transitions between bands is already over 1 at 0.3 eV, the lowest energy that is looked at, so no onset is given. A clear window, in which it stays under 1 just above the plasmon, is looked for only where the plasmon lies under 5 eV.", "At 633 nm, depending on the polarisation, it reflects 37% along a, 46% along b and 40% along c, a contrast of 8 points by the unrounded values.", "The absorption of a small sphere of it in water has no strong, clear peak between 0.5 and 5 eV, but rises to 50 μm² per μm³ by 5 eV. The sphere's plasmon needs ε₁ near −3.5 and a small ε₂.", "From 6.13 eV to 7.42 eV, ε₁ is negative for one polarisation and positive for another, and that is the widest of several such stretches. But to count as hyperbolic it has to be larger in size than ε₂ in both, and no such range is 0.05 eV wide. Within that stretch it comes nearest at 6.47 eV, where ε is −0.99 + 6.9i along a, 0.89 + 6.6i along b and 1.0 + 7.2i along c."]}, "run_times": {"this_property": ["r²SCAN single point with independent-particle optics (22 atoms, 270 k-points, 188 bands, k·p interpolation between the k-points): 53 s on 16 vCPUs (AMD EPYC)."]}}